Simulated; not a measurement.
{"series": "added N, on bare InP(110)", "what_changes": "the coverage", "about": "These values are gathered from the members' own records, and the series may have further members that aren't given here. A pair of members is compared in the methods that have both. The methods disagree on it if two put it in opposite orders, each by more than any stated margin, and it's otherwise too close to tell if one is within that margin. Signs are counted likewise. A percentage is null where the mean size is within the margin. Agreement between methods doesn't show that they're right.", "quantities": [{"quantity": "the mean energy of 1/2 N₂(g) → N(surface), in eV", "methods_and_checks": ["r²SCAN+rVV10, on the lowest structures that a search on learned potentials and DFT's relaxations found. A mean or a change counts from the starting surface. RPBE, rev-vdW-DF2 and HSE06 are single points on the r²SCAN+rVV10 structures and lattice, and of those only rev-vdW-DF2 has dispersion. The cell keeps the untreated lattice, so a modified layer can be strained. Energies have no zero-point, thermal or spin–orbit terms, and none is a barrier. Against measurements, r²SCAN+rVV10 overbound atoms on metals by a mean 12% of their bonds (28% for halogens), where RPBE erred by 5%, and its shifts of levels were off by 38%. Both missed our marks. No binding energy was checked on a semiconductor."], "members": [{"member": "1.4 per nm², or 1/3 for each (1×1) cell of the unreconstructed face", "note": "Back bonds broken in the cell: 3. Added atoms that lie beneath a neighbour: 1. Atoms other than H, N, O, S and halogens that lie over 1.2 Å from the starting places that they best match: 1 P (up to 1.3 Å). Its own record lists a doubt.", "r²SCAN+rVV10": 0.6, "RPBE": 0.97, "rev-vdW-DF2": 0.69, "HSE06": 0.84}, {"member": "2.7 per nm², or 2/3 for each (1×1) cell of the unreconstructed face", "note": "Back bonds broken in the cell: 7. Added atoms that lie beneath a neighbour: 3. Atoms other than H, N, O, S and halogens that lie over 1.2 Å from the starting places that they best match: 1 In (up to 3.2 Å; 1 lifted by over 1.5 Å, and at most 2.1) and 1 P (up to 1.5 Å). New bonds among the surface's own atoms: 1 In–P.", "r²SCAN+rVV10": 0.06, "RPBE": 0.47, "rev-vdW-DF2": 0.1, "HSE06": 0.29}, {"member": "4.1 per nm², or 1 for each (1×1) cell of the unreconstructed face", "note": "Back bonds broken in the cell: 10. Added atoms that lie beneath a neighbour: 4. Atoms other than H, N, O, S and halogens that lie over 1.2 Å from the starting places that they best match: 1 In (up to 3.8 Å; 1 lifted by over 1.5 Å, and at most 2.2) and 2 P (up to 5.3 Å; 1 lifted by over 1.5 Å, and at most 1.5). New bonds among the surface's own atoms: 1 In–In and 1 In–P.", "r²SCAN+rVV10": 0.05, "RPBE": 0.52, "rev-vdW-DF2": 0.11, "HSE06": 0.3}, {"member": "8.2 per nm², or 2 for each (1×1) cell of the unreconstructed face", "note": "Back bonds broken in the cell: 22. Added atoms that lie beneath a neighbour: 11. Atoms other than H, N, O, S and halogens that lie over 1.2 Å from the starting places that they best match: 3 In (up to 4.1 Å; 1 lifted by over 1.5 Å, and at most 1.7) and 6 P (up to 4.7 Å). With so many moved, another matching of the atoms could give far fewer broken and new bonds. New bonds among the surface's own atoms: 5 In–In, 2 In–P and 1 P–P.", "r²SCAN+rVV10": -0.11, "RPBE": 0.37, "rev-vdW-DF2": -0.05, "HSE06": 0.09}, {"member": "12.2 per nm², or 3 for each (1×1) cell of the unreconstructed face", "note": "Back bonds broken in the cell: 29. Added atoms that lie beneath a neighbour: 9. Atoms other than H, N, O, S and halogens that lie over 1.2 Å from the starting places that they best match: 5 In (up to 3.8 Å) and 7 P (up to 4.7 Å). With so many moved, another matching of the atoms could give far fewer broken and new bonds. New bonds among the surface's own atoms: 6 In–In and 2 In–P.", "r²SCAN+rVV10": -0.22, "RPBE": 0.29, "rev-vdW-DF2": -0.11, "HSE06": -0.02}, {"member": "16.3 per nm², or 4 for each (1×1) cell of the unreconstructed face", "note": "Back bonds broken in the cell: 36. Added atoms that lie beneath a neighbour: 14. Atoms other than H, N, O, S and halogens that lie over 1.2 Å from the starting places that they best match: 6 In (up to 4.3 Å; 1 lifted by over 1.5 Å, and at most 2.4) and 7 P (up to 4.6 Å). With so many moved, another matching of the atoms could give far fewer broken and new bonds. New bonds among the surface's own atoms: 3 In–In and 1 In–P. At least one group is held only by a long bond or hydrogen bond, which the counts of bonds, here and in the removals, can leave out.", "r²SCAN+rVV10": -0.26, "RPBE": 0.28, "rev-vdW-DF2": -0.14, "HSE06": -0.04}], "agreement": {"margin": 0.03, "all methods": {"on_each_member's_sign": {"agree": 3, "disagree": 3}, "on_each_pair's_order": {"agree": 13, "disagree": 0, "too_close_to_tell": 2}}, "RPBE against r²SCAN+rVV10": {"on_each_member's_sign": {"agree": 3, "disagree": 3}, "on_each_pair's_order": {"agree": 13, "disagree": 0, "too_close_to_tell": 2}, "mean_difference": 0.463, "mean_absolute_difference_as_percent_of_the_mean_size": 213.8, "mean_absolute_difference_in_changes_between_members_as_percent_of_their_mean_size": 21.9}, "rev-vdW-DF2 against r²SCAN+rVV10": {"on_each_member's_sign": {"agree": 6, "disagree": 0}, "on_each_pair's_order": {"agree": 13, "disagree": 0, "too_close_to_tell": 2}, "mean_difference": 0.08, "mean_absolute_difference_as_percent_of_the_mean_size": 36.9, "mean_absolute_difference_in_changes_between_members_as_percent_of_their_mean_size": 10.9}, "HSE06 against r²SCAN+rVV10": {"on_each_member's_sign": {"agree": 4, "disagree": 1, "too_close_to_tell": 1}, "on_each_pair's_order": {"agree": 13, "disagree": 0, "too_close_to_tell": 2}, "mean_difference": 0.223, "mean_absolute_difference_as_percent_of_the_mean_size": 103.1, "mean_absolute_difference_in_changes_between_members_as_percent_of_their_mean_size": 7.2}}}, {"quantity": "the rise of the vacuum level over the slab's inside, in eV", "methods_and_checks": ["r²SCAN+rVV10, on the lowest structures that a search on learned potentials and DFT's relaxations found. A mean or a change counts from the starting surface. RPBE, rev-vdW-DF2 and HSE06 are single points on the r²SCAN+rVV10 structures and lattice, and of those only rev-vdW-DF2 has dispersion. The cell keeps the untreated lattice, so a modified layer can be strained. Energies have no zero-point, thermal or spin–orbit terms, and none is a barrier. Against measurements, r²SCAN+rVV10 overbound atoms on metals by a mean 12% of their bonds (28% for halogens), where RPBE erred by 5%, and its shifts of levels were off by 38%. Both missed our marks. No binding energy was checked on a semiconductor. A rebuilt layer's shift of levels depends on the structure that its search ended in, which all the methods share. In 76 such layers a second search moved it by a mean 22% (0.24 eV) in r²SCAN+rVV10, and by up to 2 eV, with a change of sign. It moved 78 plain overlayers' shifts by a mean 4%, and seven of those by 0.05 to 0.5 eV."], "members": [{"member": "1.4 per nm², or 1/3 for each (1×1) cell of the unreconstructed face", "note": "Its own record lists a doubt.", "r²SCAN+rVV10": 0.3, "RPBE": 0.29, "rev-vdW-DF2": 0.29, "HSE06": 0.32}, {"member": "2.7 per nm², or 2/3 for each (1×1) cell of the unreconstructed face", "r²SCAN+rVV10": -0.28, "RPBE": -0.29, "rev-vdW-DF2": -0.29, "HSE06": -0.3}, {"member": "4.1 per nm², or 1 for each (1×1) cell of the unreconstructed face", "r²SCAN+rVV10": -0.14, "RPBE": -0.17, "rev-vdW-DF2": -0.18, "HSE06": -0.15}, {"member": "8.2 per nm², or 2 for each (1×1) cell of the unreconstructed face", "r²SCAN+rVV10": -0.19, "RPBE": -0.21, "rev-vdW-DF2": -0.18, "HSE06": -0.21}, {"member": "12.2 per nm², or 3 for each (1×1) cell of the unreconstructed face", "r²SCAN+rVV10": 0.24, "RPBE": 0.21, "rev-vdW-DF2": 0.29, "HSE06": 0.26}, {"member": "16.3 per nm², or 4 for each (1×1) cell of the unreconstructed face", "r²SCAN+rVV10": 0.24, "RPBE": 0.19, "rev-vdW-DF2": 0.26, "HSE06": 0.24}], "agreement": {"margin": 0.03, "all methods": {"on_each_member's_sign": {"agree": 6, "disagree": 0}, "on_each_pair's_order": {"agree": 11, "disagree": 0, "too_close_to_tell": 4}}, "RPBE against r²SCAN+rVV10": {"on_each_member's_sign": {"agree": 6, "disagree": 0}, "on_each_pair's_order": {"agree": 14, "disagree": 0, "too_close_to_tell": 1}, "mean_difference": -0.025, "mean_absolute_difference_as_percent_of_the_mean_size": 10.8, "mean_absolute_difference_in_changes_between_members_as_percent_of_their_mean_size": 5.9}, "rev-vdW-DF2 against r²SCAN+rVV10": {"on_each_member's_sign": {"agree": 6, "disagree": 0}, "on_each_pair's_order": {"agree": 11, "disagree": 0, "too_close_to_tell": 4}, "mean_difference": 0.00333, "mean_absolute_difference_as_percent_of_the_mean_size": 10.1, "mean_absolute_difference_in_changes_between_members_as_percent_of_their_mean_size": 12.3}, "HSE06 against r²SCAN+rVV10": {"on_each_member's_sign": {"agree": 6, "disagree": 0}, "on_each_pair's_order": {"agree": 14, "disagree": 0, "too_close_to_tell": 1}, "mean_difference": -0.00167, "mean_absolute_difference_as_percent_of_the_mean_size": 6.5, "mean_absolute_difference_in_changes_between_members_as_percent_of_their_mean_size": 7.2}}}, {"quantity": "the energy to take off In(g), in eV", "methods_and_checks": ["r²SCAN+rVV10. Each value is one local removal from the lowest structure that a search found, with ligands from within 5 Å. What stays behind was only relaxed, so a value is an upper bound, and can jump by several eV between members with the atom that was within reach and how well its hole heals. All the methods share those structures, so their agreement doesn't make such a jump a trend in etching. None has been checked against a measurement. RPBE, rev-vdW-DF2 and HSE06 are single points on the r²SCAN+rVV10 structures and lattice, and of those only rev-vdW-DF2 has dispersion. The cell keeps the untreated lattice, so a modified layer can be strained. Energies have no zero-point, thermal or spin–orbit terms, and none is a barrier."], "members": [{"member": "1.4 per nm², or 1/3 for each (1×1) cell of the unreconstructed face", "note": "Bonds cut: 2 In–P and 1 In–N. Its own record lists a doubt.", "r²SCAN+rVV10": 3.04, "RPBE": 2.12, "rev-vdW-DF2": 2.44, "HSE06": 2.76}, {"member": "2.7 per nm², or 2/3 for each (1×1) cell of the unreconstructed face", "note": "Bonds cut: 1 In–P and 1 In–N.", "r²SCAN+rVV10": 3.96, "RPBE": 3.18, "rev-vdW-DF2": 3.83, "HSE06": 3.68}, {"member": "4.1 per nm², or 1 for each (1×1) cell of the unreconstructed face", "note": "Bonds cut: 1 In–P and 1 In–N.", "r²SCAN+rVV10": 3.73, "RPBE": 3.0, "rev-vdW-DF2": 3.57, "HSE06": 3.42}, {"member": "8.2 per nm², or 2 for each (1×1) cell of the unreconstructed face", "note": "Bonds cut: 1 In–In and 2 In–N.", "r²SCAN+rVV10": 2.99, "RPBE": 1.85, "rev-vdW-DF2": 2.65, "HSE06": 2.56}, {"member": "12.2 per nm², or 3 for each (1×1) cell of the unreconstructed face", "note": "Bonds cut: 1 In–In and 2 In–N.", "r²SCAN+rVV10": 3.43, "RPBE": 2.59, "rev-vdW-DF2": 3.2, "HSE06": 3.14}, {"member": "16.3 per nm², or 4 for each (1×1) cell of the unreconstructed face", "note": "Bonds cut: 1 In–N.", "r²SCAN+rVV10": 3.49, "RPBE": 2.87, "rev-vdW-DF2": 3.53, "HSE06": 2.98}], "agreement": {"margin": 0.03, "all methods": {"on_each_member's_sign": {"agree": 6, "disagree": 0}, "on_each_pair's_order": {"agree": 13, "disagree": 2}}, "RPBE against r²SCAN+rVV10": {"on_each_member's_sign": {"agree": 6, "disagree": 0}, "on_each_pair's_order": {"agree": 15, "disagree": 0}, "mean_difference": -0.838, "mean_absolute_difference_as_percent_of_the_mean_size": 24.4, "mean_absolute_difference_in_changes_between_members_as_percent_of_their_mean_size": 46.3}, "rev-vdW-DF2 against r²SCAN+rVV10": {"on_each_member's_sign": {"agree": 6, "disagree": 0}, "on_each_pair's_order": {"agree": 14, "disagree": 1}, "mean_difference": -0.237, "mean_absolute_difference_as_percent_of_the_mean_size": 7.3, "mean_absolute_difference_in_changes_between_members_as_percent_of_their_mean_size": 55.9}, "HSE06 against r²SCAN+rVV10": {"on_each_member's_sign": {"agree": 6, "disagree": 0}, "on_each_pair's_order": {"agree": 14, "disagree": 1}, "mean_difference": -0.35, "mean_absolute_difference_as_percent_of_the_mean_size": 10.2, "mean_absolute_difference_in_changes_between_members_as_percent_of_their_mean_size": 23.2}}}]}